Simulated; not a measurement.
{"step": "Rh(CH2CHCH2)(CO)2* → Rh(CO)2* + CH2CHCH2*", "covered_by": "Cl*, 12 in the cell, or 7.6 a nm²", "face": "MnP-type RhSi(011)", "about": "Part of a network of reactions for the thermal atomic layer deposition of RhSi on itself. The slab was cut from the crystal at rev-vdW-DF2's lattice (a = 5.570, b = 3.107, c = 6.393 Å), and is 7.0 Å thick, with its lowest 50% of atoms held and Si outermost. In rev-vdW-DF2 it had the lowest surface energy of 38 endings of 9 low-index faces that aren't polar, each in its smallest cell, at chemical potentials midway between those of the film's equilibria with its two neighbouring solids. In rev-vdW-DF2's tests of this slab with Cl, CO and an adatom, a finer k-mesh than the energies' moved an energy of adsorption by up to 0.02 eV (1.2%), and more held layers by 0.05 eV (3.8%), where the percentages are of those energies' mean size. The film is taken to be this form of the crystal, though it may grow in another, or be amorphous.", "method": "Plane-wave PAW DFT in our DFT code. rev-vdW-DF2 made the structures and vibrations, from starts that learned potentials proposed, and r²SCAN+rVV10, optB88-vdW and RPBE are single points on those structures. optB88-vdW is close kin to rev-vdW-DF2, so their agreement shows little. RPBE has no dispersion, so it binds large fragments too weakly, to the slab and to each other. A star marks what is adsorbed. Energies are electronic, with no zero-point energy unless they say so. PET-MAD ran with D3 dispersion. The slab is Rh48Si48, with its lowest 48 atoms held, in a cell of 1.58 nm² by 25 Å, with a dipole correction. Its k-mesh is 2×2 shifted for structures and 2×2 shifted for energies, which are extrapolated from a Gaussian smearing of 0.2 eV. Each energy had a search for lower electronic states. rev-vdW-DF2's also tested for a magnet, and the other methods have spin only where it found one. In a bond or a structure the slab's atoms are marked (s) and the layer's (l), and z is from the slab's highest atom under the layer alone. Atoms count as bonded within 1.22 times the sum of their covalent radii plus 0.1 Å, and hollows of different stacking aren't told apart. Wavenumbers are with the slab held still, so by the reduced mass the stretch of a bond to one of its atoms is too low, by up to about half where that atom is much the lighter. The layer is held still too, so the stretch of a heavy atom's bond to one of its light atoms can be several times too low. The layer's copies are spectators, and whatever the equation names is added to them. Every structure has that same count, which stay whole on the slab but are arranged anew, and its energy is taken against the layer alone, as its own search arranged it, which needn't be the lowest way. What is added can squeeze the spectators into the rest of a small cell, which can cost more than on a wide face at this coverage. Only a metal atom that is added, bare or in a complex, may bond to spectators, and not if one of its ligands is their like. Any other bond to one counts as another species, and so as another step. Whether such a layer would form, or last at a process's temperature, isn't tested here. Each reactant and product is at its lowest found, in a cell of its own with the whole layer. But Rh(CH2CHCH2)(CO)2* was sought by landing the free molecule, so a lower form may lie behind a barrier. A path may pass through such a form, and the values still count from the given one.", "the_layer_alone_in_rev-vdW-DF2": {"copies_by_their_bonds": {"Cl to 1 Si": 8, "Cl to 2 Rh": 4}}, "search": "The learned potential PET-MAD began 32 scans, tried tops in 64 further arrangements of the spectators, and refined the lowest. DFT tried 3 of its lowest paths, and a lower one may exist. Moves between sites, of the spectators too, are taken to be faster than the step.", "known_errors": ["Against 15 barriers of small molecules on Ru, Rh, Ir and NiAl, derived from measurements (three are those of functionals that match molecular beams, one of them RPBE), the mean absolute error was 0.41 eV (46% of the mean size) in rev-vdW-DF2, 0.50 (55%) in r²SCAN+rVV10, 0.35 (39%) in optB88-vdW and 0.16 (18%) in RPBE. On average rev-vdW-DF2 put the 7 from the gas 0.56 eV (77%) too low, the 5 splittings on the surface 0.29 eV (31%) too low and the 3 recombinations 0.28 eV (22%) too high. In rev-vdW-DF2, 29 differences between them of over 0.2 eV (0.87 on average) were 58% off, and 86% had the right sign. So rev-vdW-DF2 missed our pass mark (0.2 eV and 25%, with differences under 50% off and 85% right in sign). RPBE met it. Trends between faces are barely tested. No measured case had a halogen, a precursor or a large ligand, or was on Mo or a silicide.", "In all 26 whole reactions that were checked against tabulated enthalpies (of metal halides, carbonyls and RuO₄), all four methods put the way from the gaseous precursor to the film too far uphill, by a mean 1.6 to 1.9 eV a molecule (47% to 57% of the mean size). Their spread doesn't show this error, and how it's shared among the steps is unknown.", "That check is of clean faces. Among spectators only two values were checked, water's binding among O on Ru and CO's barrier to burning among O on Rh (with 0.44 of a layer, against the measured 0.5), and the mean absolute error was 0.18 eV (20% of the mean size) in rev-vdW-DF2, 0.33 (37%) in r²SCAN+rVV10, 0.18 (21%) in optB88-vdW and 0.27 (30%) in RPBE. These are too few for a pass.", "A lower arrangement may exist. A fragment that is no step's reactant has seldom had such a start.", "Of 161 random states and tops on covered faces, a search twice as long from another seed found one lower by over 0.1 eV for 29 (18%), by 1.12 eV at most, and only a higher one for 25. It found one for 1 of the 2 that had none.", "In 14 random cases with no spin in the narrower cells, VASP's r²SCAN+rVV10 gave the saddles' heights over their two ends within 0.008 eV of this program's on average (1.0% of their mean size), and 0.04 eV at worst."], "outcome": "The top is a saddle that was converged on DFT's forces, with a negative curvature along its mode. DFT relaxations from its two sides gave the structures before and after it. Those could stop at 0.05 eV/Å, so either may be a shelf and no true minimum.", "top_above_the_reactants_eV": {"covered": {"rev-vdW-DF2": 0.66, "r²SCAN+rVV10": 0.72, "optB88-vdW": 0.61, "RPBE": 0.36, "range": "0.36 eV, 61% of their mean size (0.11 eV without RPBE)"}, "clean": {"rev-vdW-DF2": 0.15, "r²SCAN+rVV10": 0.16, "optB88-vdW": 0.06, "RPBE": -0.15}}, "top_above_the_free_molecule_eV": {"covered": {"rev-vdW-DF2": -0.58, "r²SCAN+rVV10": -0.76, "optB88-vdW": -0.47, "RPBE": 2.42, "range": "3.18 eV, 301% of their mean size (0.29 eV without RPBE)", "signs": "differ, but only by RPBE's"}, "clean": {"rev-vdW-DF2": -2.68, "r²SCAN+rVV10": -2.99, "optB88-vdW": -2.68, "RPBE": -1.18}}, "rise_of_the_top_from_the_clean_face_eV": {"rev-vdW-DF2": 2.09, "r²SCAN+rVV10": 2.24, "optB88-vdW": 2.21, "RPBE": 3.6, "range": "1.51 eV, 60% of their mean size (0.15 eV without RPBE)", "signs": "agree"}, "entrance": {"about": "A rough estimate of what it costs to get through the layer. PET-MAD pressed the molecule through the layer onto the slab and lifted it off in several ways, and DFT relaxed only the highest point of the lowest one or two, with the height of its centre held and springs that keep its bonds from stretching far, which can raise it. A point whose layer then moved by over 0.8 Å is passed over, so the easiest way in may be lower. It lay 2.0 Å from the slab. That is no saddle, it includes any rearranging of the layer, and the factor has no entropy. The layer moved by up to 0.8 Å in that relaxation, so a point further in may lie higher.", "above_the_free_molecule_eV": {"rev-vdW-DF2": 0.31, "r²SCAN+rVV10": 0.25, "optB88-vdW": 0.18, "RPBE": 2.24, "range": "2.06 eV, 277% of their mean size (0.13 eV without RPBE)", "signs": "agree"}, "°C": [200, 300, 400], "log10_Boltzmann_factor": {"rev-vdW-DF2": [-3.3, -2.7, -2.3], "r²SCAN+rVV10": [-2.7, -2.2, -1.9], "optB88-vdW": [-1.9, -1.6, -1.3], "RPBE": [-23.9, -19.7, -16.8], "range": [22.0, 18.1, 15.5], "range_without_RPBE": [1.4, 1.1, 1.0]}}, "rates": {"about": "By transition-state theory, at kT/h over the highest in free energy of the top and the two sides, with no tunnelling, diffusion or count of equivalent paths. Where two fragments meet, a constant is per site, and is to be multiplied by both coverages. The adsorbate's atoms vibrate harmonically on a rigid slab, with imaginary modes and those under 50 cm⁻¹ raised to that, which understates the entropy of what is loosely bound. They leave out the layer's own vibrations and the entropy of its arrangements. The products apart have no energy here, so no rise to them is counted.", "°C": [200, 300, 400], "forward": {"rev-vdW-DF2_zero_point_change_to_the_top_eV": -0.03, "rev-vdW-DF2_prefactor_over_the_top_at_300_°C_per_s": "5.3e+13", "log10_rate_constant_per_s": {"rev-vdW-DF2": [7.0, 8.3, 9.1], "r²SCAN+rVV10": [6.4, 7.7, 8.7], "optB88-vdW": [7.5, 8.7, 9.5], "RPBE": [10.1, 10.8, 11.3], "range": [3.7, 3.1, 2.6], "range_without_RPBE": [1.1, 1.0, 0.8]}}, "from_the_gas": {"about": "Of an ideal gas that is trapped at every collision, and then either leaves or takes this step, on 15 sites a nm². It assumes a free way to where the path begins, which may be a ready hole in the layer, so the real chance may be orders of magnitude lower, as by the entrance's factor.", "collisions_per_site_and_s_at_10_Pa": [5700.0, 5200.0, 4800.0], "log10_chance_per_collision_if_the_way_in_is_free": {"rev-vdW-DF2": [-1.5, -2.3, -2.9], "r²SCAN+rVV10": [-0.1, -0.9, -1.6], "optB88-vdW": [-2.7, -3.3, -3.7], "RPBE": [-33.4, -28.7, -25.4], "range": [33.3, 27.8, 23.8], "range_without_RPBE": [2.6, 2.4, 2.1]}}}, "in_rev-vdW-DF2": {"apart": {"Rh(CH2CHCH2)(CO)2*": "Rh to 4 Rh and 2 Si; C to 1 Si; C to 1 Rh (×2)"}, "along_the_path": {"before": {"eV_against_the_top_on_the_structures_mesh": -0.24, "parting_Rh1–C7_Å": 2.27, "bonded": "Rh to 3 Rh and 2 Si; C to 1 Si; C to 1 Rh"}, "top": {"eV_against_the_top_on_the_structures_mesh": 0.0, "parting_Rh1–C7_Å": 3.07, "bonded": "Rh to 4 Rh and 2 Si; C to 1 Si; C to 1 Rh"}, "after": {"eV_against_the_top_on_the_structures_mesh": -0.23, "parting_Rh1–C7_Å": 4.08, "bonded": "Rh to 4 Rh and 2 Si; C to 1 Si"}}, "at_the_top": {"bonds_to_the_slab_Å": {"Rh1–Si(s)": [2.29, 2.6], "Rh1–Rh(s)": [2.81, 2.89, 3.03, 3.1], "C2–Si(s)": [1.93], "C12–Rh(s)": [2.25]}, "own_bonds_Å": {"C2–C5": 1.47, "C5–C7": 1.35, "Rh1–C10": 1.89, "C10–O11": 1.15, "Rh1–C12": 1.95, "C12–O13": 1.17}, "bader_charge_e": -0.85, "bader_charges_e": {"Rh1": -0.06, "C2": -0.63, "C5": -0.02, "C7": -0.07, "C10": 0.98, "O11": -1.09, "C12": 0.85, "O13": -1.08}, "work_function_eV": {"the_layer_alone": 6.03, "with_it": 5.75}, "wavenumbers_cm-1": "38i 74 101 104 118 129 140 164 169 185 230 251 315 377 390 410 441 445 494 496 700 733 918 942 1008 1030 1099 1201 1287 1371 1411 1572 1886 2005 2988 3044 3056 3079 3148", "to_the_nearest_spectators_Å": ["H4–Cl(l) 2.42", "H3–Cl(l) 2.46", "O13–Cl(l) 2.93"], "structure_Å": "Rh1 0.00 0.00 0.86; C2 -3.31 1.77 2.09; H3 -3.99 0.92 2.21; H4 -3.84 2.69 2.36; C5 -2.09 1.60 2.91; H6 -1.53 2.51 3.13; C7 -1.66 0.42 3.41; H8 -2.21 -0.51 3.26; H9 -0.81 0.40 4.08; C10 0.71 -0.85 2.40; O11 1.23 -1.30 3.31; C12 0.38 1.87 1.29; O13 0.89 2.51 2.12; Si(s) -0.18 0.11 -1.73; Rh(s) -2.44 -0.19 -1.03; Rh(s) 1.92 1.22 -1.14; Rh(s) -0.73 2.27 -0.63; Rh(s) -0.39 -2.24 -0.92; Si(s) 1.69 -1.05 -0.27; Si(s) -2.99 1.85 0.19; Cl(l) -4.06 4.73 1.08; Cl(l) -4.41 -1.50 2.07; Cl(l) 2.32 4.85 1.07"}}, "notes": ["Where a top lies below the reactants or the products, the barrier is only the rise to the higher of those.", "In RPBE the reactant lies above the free molecule at this structure, so barriers and rates from that state mean little there."], "run_times": ["a search for a fragment's layers with the learned potential PET-MAD (116 atoms): 2,883 s on 16 vCPUs (AMD EPYC).", "anneals by molecular dynamics, and relaxations with a learned potential, and not DFT (108 atoms): 26 s on one shared H100.", "relaxations with a learned potential, and not DFT (108 atoms): 1 s on one shared H100.", "rev-vdW-DF2 relaxation of a slab in our DFT code, 5 runs (108 atoms): 94 to 392 s each on 16 vCPUs (AMD EPYC, Intel Xeon).", "rev-vdW-DF2 single point on a slab in our DFT code, with a search for lower electronic states, 4 runs (108 to 121 atoms): 34 to 368 s each on 16 vCPUs (AMD EPYC, Intel Xeon).", "a search for a fragment's poses with the learned potential PET-MAD (109 atoms): 1,769 s on 16 vCPUs (AMD EPYC).", "a search for a step's saddles with the learned potential PET-MAD, 2 runs (109 to 121 atoms): 1,988 to 2,218 s each on 16 vCPUs (AMD EPYC).", "a search for a fragment's poses among spectators with the learned potential PET-MAD (121 atoms): 1,286 s on 16 vCPUs (AMD EPYC).", "rev-vdW-DF2 search for a saddle and its ends in our DFT code, with the learned potential PET-MAD choosing the steps (121 atoms): 2,225 s on 16 vCPUs (AMD EPYC).", "r²SCAN+rVV10 single point on a slab in our DFT code, with a search for lower electronic states, 2 runs (108 to 121 atoms): 386 to 501 s each on 16 vCPUs (Intel Xeon).", "optB88-vdW single point on a slab in our DFT code, with a search for lower electronic states, 2 runs (108 to 121 atoms): 28 to 60 s each on 16 vCPUs (AMD EPYC).", "RPBE single point on a slab in our DFT code, with a search for lower electronic states, 2 runs (108 to 121 atoms): 33 to 42 s each on 16 vCPUs (AMD EPYC).", "rev-vdW-DF2 force constants of an adsorbate by finite differences in our DFT code, 3 runs (121 atoms): 636 to 2,432 s each on 16 vCPUs (AMD EPYC, Intel Xeon)."]}